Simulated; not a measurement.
{"formula": "Ag2MgSiTe4", "space_group": "I-42m", "property": "vacancy", "of": {"defect": "Mg vacancy", "ends_as": "Ag on Mg's site, 4.4 Å from a vacancy of Ag", "charge": 0}, "method": {"name": "r²SCAN+rVV10 supercell, relaxed in a fixed cell", "program": "dft", "known_error": "In 25 pure metals the vacancy's energy was 0.3 eV from the measured one on average and up to 1.1 eV off, and five vacancies other than O's in compounds with a gap were 0.2 to 1.1 eV too low; no alloy or metallic compound was checked, and of magnetic compounds only two oxides, whose O vacancies were 0.3 and 0.9 eV too high."}, "notes": ["It is in a supercell of 64 atoms that repeats every 12.5 Å.", "In the compound the chemical potential of Mg is at most its element's, and wherever it is lower, the vacancy costs less by as much.", "This functional tends to spread holes that may really be localised, with a distortion and a deep level, and no starting structure was made to localise a single one.", "Only the neutral defect was calculated, though in a crystal with a gap a charged one may cost less.", "The values leave out spin–orbit coupling.", "The remaining notes are on the crystal's structure and ground state.", "r²SCAN+rVV10 puts Cu's and Ag's filled d levels too high, so such a compound's gap is typically 0.6 to 1.1 eV too narrow, and can close.", "With spin–orbit coupling a gap in r²SCAN+rVV10 is usually too narrow, so it needn't be nearer the real one than the gap without."], "caution": "Some of these results are doubtful; see the notes after them.", "values": {"formation_energy_with_its_atom_put_in_its_element_eV": 2.38, "the_same_with_no_atom_moved_eV": 3.15, "element_as": "hcp Mg (space group P6_3/mmc)", "change_of_net_moment_muB": 0.0}, "structure": {"cell": {"a": 6.27, "c": 12.535}, "sites": [["Ag", "4d", 0, 0.5, 0.25], ["Mg", "2a", 0, 0, 0], ["Si", "2b", 0, 0, 0.5], ["Te", "8i", 0.2297, 0.2297, 0.3799]], "relaxed_in": "r²SCAN+rVV10", "starting_structure": "a calculated one, made by putting other elements into a structure from the Materials Project or the Crystallography Open Database and relaxing it with the learned potential PET-OMat"}, "ground_state": {"method": "r²SCAN+rVV10", "program": "dft", "energy_above_hull_meV_per_atom": 30, "magnetic_order": "none"}, "notes_on_the_results": {"notes": ["Relaxing moves the nearest atoms: 4 Te by between 0.12 Å inwards and 0.18 Å outwards. One Ag atom moves into the empty site and leaves its own, so the defect is an antisite, 4.4 Å from a vacancy of Ag. The distances that shorten by 0.4 Å or more, to under 3.6 Å, are 1 Ag–Te from 6.91 to 2.82 Å, 1 Ag–Te from 5.14 to 2.83 Å and 1 Ag–Te from 5.37 to 2.84 Å.", "The crystal's gap in r²SCAN+rVV10 is 0.99 eV, and the vacancy leaves 2.0 holes in the valence band or near it. Electrons or holes crowd the band of so small a cell, and an estimate of that, 0.20 eV, has been taken off the energy. Even so, the vacancy's energy can lie 0.5 eV from a lone one's.", "A learned potential (PET-OMat) gave DFT its first guess, and found no other low minimum by pushing the atoms around this vacancy. Two further starting structures for DFT had a new bond between two of the vacancy's anions. Those gave no clearly lower form. The potential also relaxed nearby atoms of other elements into the empty site. Only its lowest result was a further starting structure for DFT, with one Ag moved in from 4.4 Å away. That led to the lowest form. No run began with a new bond between the anions around the site that the Ag left, which might lower the form with the moved Ag. A form with the site still empty could persist behind a barrier, which wasn't calculated. Such a search can miss a still lower form. Also relaxed: the same site from its first guess, 0.33 eV higher (its largest move is Te's 0.29 Å)."]}, "run_times": {"this_property": ["The learned potential PET-OMat, relaxations of a supercell with a vacancy (63 atoms, 1 defect position): 19 s on 16 vCPUs (AMD EPYC).", "r²SCAN+rVV10 relaxation in a fixed cell, 3 runs (63 atoms, 9 k-points): from 26 s (4 steps) to 90 s (9 steps) on 16 vCPUs, summing to 3.1 min.", "r²SCAN+rVV10 single point, 8 runs (63 atoms): from 32 s (9 k-points) to 98 s (9 k-points, spin-polarised) on 16 vCPUs, summing to 9.2 min.", "r²SCAN+rVV10 single point (8 atoms, 72 k-points): 5 s on 4 vCPUs (Intel Xeon 6975P-C).", "r²SCAN+rVV10 relaxation in a fixed cell, 2 runs (9 k-points, 5 steps): 2.4 min (63 atoms) and 5.3 min (64 atoms) on 16 vCPUs (Intel Xeon).", "r²SCAN+rVV10 single point, 4 runs (63 atoms): from 1.7 min to 7.9 min (both of those: 9 k-points, spin-polarised) on 16 vCPUs (Intel Xeon), summing to 16 min.", "r²SCAN+rVV10 single point (63 atoms, 9 k-points, spin-polarised): 15 min on 4 vCPUs (Intel Xeon).", "Together these used 11 vCPU-hours.", "Its runs, timed or not, include those on the perfect crystal, but not any shared ones behind its element's energy.", "Besides those, the learned potential PET-OMat, relaxations with an atom of another element moved into the empty site: 7 min on 16 vCPUs (AMD EPYC), for 64 vacancies at once."]}}